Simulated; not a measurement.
{"formula": "KBa3IrO6", "space_group": "R-3c", "property": "Mössbauer parameters", "of": {"nucleus": "193Ir"}, "method": {"name": "r²SCAN", "program": "dft", "known_error": "These runs use the DFT code's usual PAW data, as the ground state did."}, "notes": ["The hyperfine field rests on the calculated magnetic order, leaves out its orbital and dipolar parts, which can be as large, and isn't given as a value. It has hardly been tested at this nucleus, and may be several times off.", "Spin–orbit coupling is left out, which can move the gradients at and beside Ir. In our tests it moved some heavy elements' by next to nothing, and Bi's in Bi₂Se₃ by over half.", "The gradients are those of the magnetic state, whose order, uneven filling of the orbitals or slight distortion can give a site a gradient or an asymmetry that the structure's symmetry forbids.", "The gradient at Ir depends on how its open d shell is filled, which spin–orbit coupling, left out here, can change. In our tests on four salts of Fe with nearly degenerate d orbitals, the splittings were mostly 1.6 to 3 times too large.", "The remaining notes are on the crystal's structure and ground state.", "With spin–orbit coupling a gap in r²SCAN is usually too narrow, so it needn't be nearer the real one than the gap without.", "The magnetic orders were compared without spin–orbit coupling, which is strong on Ir, and can change which is lowest.", "r²SCAN can choose the wrong magnetic order, or give one to a crystal that really has none."], "caution": "The crystal's structure or ground state is in some doubt; see the notes after the results.", "structure": {"cell": {"a": 10.089, "c": 12.678}, "sites": [["K", "6a", 0, 0, 0.25], ["Ba", "18e", 0.3595, 0, 0.25], ["Ir", "6b", 0, 0, 0], ["O", "36f", 0.0185, 0.1721, 0.4095]], "relaxed_in": "r²SCAN", "starting_structure": "a guess, made by putting other elements into another crystal's structure, and relaxing or resizing it with learned potentials"}, "values": {"sites": {"Ir": {"isomer_shift_mm_per_s": -0.15, "quadrupole_splitting_mm_per_s": 3.61, "Vzz_1e21_V_per_m2": 23.2, "asymmetry": 0.21, "Vzz_axis": "at 15° to its shortest bond (to O)", "contact_hyperfine_field_T": null}}}, "ground_state": {"method": "r²SCAN", "program": "dft", "energy_above_hull_meV_per_atom": 0, "magnetic_order": "antiferromagnetic"}, "notes_on_the_results": {"notes": ["The parameters are for atoms at rest. Velocities are for the γ ray of 73 keV. The splitting has the sign of eQVzz, for the ground level's tabulated quadrupole moment Q of +751 mb (Stone, IAEA, INDC(NDS)-0833, 2021).", "At Ir the calculation gives a contact hyperfine field of size 59.1 T.", "By Löwdin's projections in the DFT code, Ir's d orbitals hold 6.82 electrons, and dxy + dx²−y² − (dxz + dyz)/2 − dz² is +0.48, with z along the axis of Vzz. These counts move charge from anions to cations, so they compare only between sites with like neighbours, and to about 0.03 electron. A positive imbalance makes Vzz more positive, but uneven p orbitals, which aren't counted, often outweigh it.", "The isomer shift is against Ir metal, from the density at the nucleus by a straight line that is fitted to the measured shifts of 7 sites. So few sites make the known error itself unsure, and five of them are complex ions, which we calculated in salts of our own choice.", "The remaining notes are on the crystal's structure and ground state.", "In its magnetic order, a distortion strains the crystal by up to 0.3% and shifts atoms by up to 0.06 Å, which is averaged out in the structure that is given.", "The ground state's band edges weren't searched for again with spin–orbit coupling, so its gap with that may be too wide.", "Without a U, the gap in r²SCAN of a compound with moments on an open d shell can be several times too narrow.", "By the formula's charges, its Ir has four 5d electrons, and in an octahedron spin–orbit coupling usually leaves such an ion with no moment (J = 0). So the real crystal may well have no moments on Ir, and no order of them. In our tests K₂OsBr₆ and Ba₂YIrO₆ kept their moments even with the coupling, though both are really non-magnetic (Warzanowski et al., doi:10.1103/PhysRevB.108.125120, 2023; and Hammerath et al., arXiv:1707.06027, 2017)."]}, "run_times": {"this_property": ["r²SCAN single point with electric field gradients (44 atoms, 128 k-points, spin-polarised): 3.9 min on 16 vCPUs (Intel Xeon).", "r²SCAN single point (44 atoms, 128 k-points, spin-polarised): 5.5 min on 16 vCPUs (Intel Xeon).", "Together these used 2.5 vCPU-hours."]}}